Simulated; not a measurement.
{"material": "amorphous Hf₀.₅La₀.₅O₁.₅N₀.₁₇ on 4H-SiC", "family": "amorphous insulators on GaN and silicon carbide", "design": {"channel": "4H-SiC", "host": "La", "guest": "Hf", "share": 0.5, "nitrogen": 0.1}, "what": "band alignment of amorphous Hf₀.₅La₀.₅O₁.₅N₀.₁₇ on 4H-SiC(0001)", "method": "The line-up is the mean of 10 stacks in r²SCAN, and the insulator's edges are the median of 6 vibrating cells in dielectric-dependent PBE0. All were quenched with the learned potential PET-MAD. The channel's edges are HSE06's, with spin–orbit coupling. The code is our DFT code, but for the channel's lattice and spin–orbit shift and the permittivity, which are VASP's. The interfaces are abrupt, with no interlayer. A stack has a gap if r²SCAN gives it over 0.3 eV at its one k-point. The others are averaged in, and the barriers are unsound if they are the majority. The optical permittivity is from r²SCAN in VASP.", "check_against_measurements": {"summary": "Barriers for holes were compared with 18 photoemission values from three groups, mostly of simple oxides on GaN. A change of insulator within one group's values was 0.63 eV off, against 1.03 eV for predicting no change, but among the metal oxides alone it was hardly better than predicting no change. Barriers for electrons failed the same check (1.6 eV off, no better than no change), and oxynitrides, the interface's own dipole and the other properties are unchecked.", "properties": {"barrier for holes": {"bar": "missed, with an error in a change of 0.63 eV, where 0.5 was allowed and predicting no change gives 1.03", "least_change_taken_as_resolved": "0.65 eV"}}, "failed": {"barrier for electrons": "an error in a change of 1.63 eV, against a bar of 0.50 and 1.60 for predicting no change"}}, "known_limit": "Against 12 measured cases on GaN and SiC, ten of this method's conduction edges were within about 0.8 eV, as often high as low. MgO's was about 3 eV too low, and that of an oxide of Al and Ti 1.5 eV too high. So a change in the barrier for electrons between insulators was no better than predicting none.", "caveats": ["By our own rule, a cell is partly crystallised if its cations' strongest Bragg peak is over half a perfect crystal's. Glassy ones have 0.15 to 0.4 of it, and some lie between.", "The hybrid's gaps of these glasses can miss those of real films by about 2 eV either way. Silica's is 9.9 eV against a measured 8.9 (Afanas'ev and Stesmans, 2000), and MgO's barriers on GaN are 2.3 eV for holes and 0.1 for electrons, against a measured 1.2 and 2.8 (Supardan and colleagues, 2019)."], "against_photoemission": "This very pair wasn't compared. In the check's Al₂Hf₂O₇ on 4H-SiC, the insulator's conduction edge over the channel's valence edge is 0.24 eV below one group's measured value, and the barrier for holes is 1.01 eV above one group's measured value. In the check's HfO₂ on 4H-SiC, the insulator's conduction edge over the channel's valence edge is 0.23 eV above one group's measured value, and the barrier for holes is 0.57 eV above one group's measured value. Nitrogen moves the valence edge, and this design may miss by another amount.", "percent_of_stacks_with_a_gap": 100.0, "channel_gap_ev": 3.137, "values": {"electron_barrier_ev": 0.431, "hole_barrier_ev": 1.357, "insulator_gap_ev": 4.925, "density_g_cm3": 7.259, "optical_permittivity": 4.227}, "standard_errors_of_sampling": {"electron_barrier_ev": 0.188, "hole_barrier_ev": 0.166, "insulator_gap_ev": 0.084, "density_g_cm3": 0.075, "optical_permittivity": 0.057}, "partly_crystallised_but_counted_with_the_rest": {"stacks": "2 of 10", "cells_of_the_glass": "0 of 6"}, "definitions": "The barrier for holes is the channel's valence edge less the insulator's, and that for electrons is the insulator's conduction edge less the channel's. By our own rule, the glass's valence edge passes over one filled level for every 20 anions, which in oxides usually puts it 0.2 to 0.7 eV under the highest, and with nitrogen can put it further. Its conduction edge passes over up to as many empty levels that are spread over fewer than ten atoms.", "run_times": ["r²SCAN and HSE06 on the channel's crystal in our DFT code (8 atoms): 8 s on 16 vCPUs (Intel Xeon).", "melt, quench and vibrations of the glass with PET-MAD, 6 runs (96 atoms): 1,494 to 1,946 s each on 4 vCPUs (AMD EPYC).", "r²SCAN relaxation of the glass in our DFT code, 6 runs (96 atoms): 214 to 1,687 s each on 16 vCPUs (Intel Xeon).", "levels of the glass in our DFT code, once with HSE06 and twice with dielectric-dependent PBE0, 6 runs (96 atoms): 735 to 1,010 s each on 16 vCPUs (Intel Xeon).", "melt and quench of the insulator on the channel with PET-MAD, 10 runs (270 atoms): 525 to 1,299 s each on 16 vCPUs (AMD EPYC, Intel Xeon).", "r²SCAN relaxation of the stack in our DFT code, 10 runs (366 atoms): 244 to 863 s each on 16 vCPUs (Intel Xeon)."]}